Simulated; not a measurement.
{"formula": "Ca2Ir2Sn", "space_group": "Immm", "property": "optical response and colour of a metal", "method": {"name": "r²SCAN", "program": "dft", "known_error": "In our tests on 21 metals, its reflectance near 633 nm missed the measured one by 4 percentage points in the median, but by 19 to 28 in copper, TiN and AuAl₂, and in an earlier test by 38 in VN."}, "notes": ["The spectrum is that of independent particles, without local fields or spin–orbit coupling. The free electrons' damping isn't calculated, but taken as 0.1 eV. The transitions between bands are smeared by 0.1 eV, and their lifetimes, which would smooth peaks and dips, are left out.", "A reflectance is a flat surface's at normal incidence, and the colour is that of its mirror reflection in daylight. They and ε are means over polarisations. The film is free-standing and has that mean ε, and the sunlight is AM1.5G. The sphere is far smaller than the wavelength, and a value for a range is a mean over photon energy. The dip is the lowest clear local minimum from 390 to 750 nm, and its place is only rough.", "The lowest plasmon is taken as the first energy at which ε₁ rises through zero with an ε₂ under 2, or under 5 if that zero is sharp. The strongest peak of energy loss can lie far higher. Over 8 eV ε₁ often grazes zero, so the plasmon can be many eV wide, and another zero could have counted. Its energy hasn't been tested against measurement."], "caution": "The crystal's structure or ground state is in some doubt; see the notes after the results.", "values": {"unscreened_plasma_energy_of_free_electrons_eV": 3.86, "least_unscreened_plasma_energy_over_polarisations_eV": 2.84, "polarisation_of_plasmon_and_onset": "along a", "lowest_plasmon_eV": 11.59, "interband_onset_eV": null, "reflectance_percent": {"450 nm": 43, "550 nm": 45, "633 nm": 50, "650 nm": 49}, "permittivity_at_633_nm": {"ε1": -0.1, "ε2": 18}, "dip_in_reflectance": {"wavelength_nm": 510, "reflectance_percent": 41}, "interband_ε2": {"0.5 eV": 21, "0.75 eV": 13, "1 eV": 15, "1.25 eV": 13, "1.5 eV": 14, "2 eV": 16, "3 eV": 13, "5 eV": 6.0}, "plasmonic_quality_−ε1/ε2_at_633_nm": 0.01, "colour_CIELAB": {"L*": 73, "a*": 5, "b*": 3, "C*": 6}, "sunlight_absorbed_by_an_opaque_piece_percent": 53, "daylight_through_a_10_nm_film_percent": 36, "width_of_hyperbolic_range_eV": 0.0, "absorption_of_a_small_sphere_in_water_um2_per_um3": {"400 to 700 nm": 14, "700 to 1350 nm": 6.2}, "mean_interband_ε2_from_800_to_2500_nm": 14}, "structure": {"cell": {"a": 4.206, "b": 5.828, "c": 9.043}, "sites": [["Ca", "4i", 0, 0, 0.295], ["Ir", "4g", 0, 0.2872, 0], ["Sn", "2b", 0, 0.5, 0.5]], "relaxed_in": "r²SCAN", "starting_structure": "a calculated one from the Alexandria database"}, "ground_state": {"method": "r²SCAN", "program": "dft", "energy_above_hull_meV_per_atom": 51, "magnetic_order": "none"}, "notes_on_the_results": {"notes": ["The free electrons' plasma energy is 3.86 eV (4.6 along a, 4.0 along b and 2.8 along c). The plasmon is given for light polarised along a, where the crystal conducts best. That polarisation's ε₁ first rises through zero at 1.11 eV, but with an ε₂ of 13 that is too damped to count as a plasmon. The lowest zero that is sharp, or has little loss, is the plasmon at 11.59 eV.", "Up to 8 eV, the mean ε₂ of the transitions between bands has local peaks of 21 at 1.8 eV and 13 at 3.0 eV. For light polarised along a, the ε₂ of the transitions between bands is already over 1 at 0.3 eV, the lowest energy that is looked at, so no onset is given. A clear window, in which it stays under 1 just above the plasmon, is looked for only where the plasmon lies under 5 eV.", "At 633 nm, by axis, ε is −12 + 30i along a, 1.7 + 16i along b and 10 + 6.4i along c. Depending on the polarisation, it reflects 68% along a, 48% along b and 32% along c, a contrast of 36 points.", "The absorption of a small sphere of it in water has no strong, clear peak between 0.5 and 5 eV, but rises to 75 μm² per μm³ by 5 eV. The sphere's plasmon needs ε₁ near −3.5 and a small ε₂.", "From 4.43 eV to 7.44 eV, ε₁ is negative for one polarisation and positive for another, and that is the widest of several such stretches. But to count as hyperbolic it has to be larger in size than ε₂ in both, and no such range is 0.05 eV wide. Within that stretch it comes nearest at 6.24 eV, where ε is −1.4 + 4.2i along a, 0.06 + 4.9i along b and 1.4 + 4.1i along c.", "The remaining notes are on the crystal's structure and ground state.", "The crystal lies 51 meV per atom above another structure of this formula, one built by analogy with a form of Ca₂Ir₂Si, in space group C2/c."]}, "run_times": {"this_property": ["r²SCAN single point with independent-particle optics (5 atoms, 576 k-points, 288-point k-mesh for the optics, 87 bands, k·p interpolation between the k-points): 1.8 min on 4 vCPUs (Intel Xeon)."]}}